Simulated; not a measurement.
{"formula": "CoPt5P", "space_group": "P4/mmm", "property": "magnetic ground state among collinear orders", "method": {"name": "r²SCAN", "program": "dft", "known_error": "On metals of V to Ni other than oxides and halides in our tests, it told rightly whether a magnet has a net moment or is an antiferromagnet in 82 of 96, made strong magnets' net moments 14% too large on average, and gave moments to 13 of 22 that have no magnetic order. Its competing phases and elements may have used any of our builds. Put on one zero, their energies agreed within 0.13 meV per atom in nine of ten, but about one magnetic run in fifty ended in another state."}, "notes": ["The moments are spins alone, and a site's is that within a sphere whose radius is about 0.4 of its atom's shortest bond.", "A label such as Pt2 counts that element's sites, in the structure's order.", "The values with spin–orbit coupling rest on a further run, with no atom moved and the spins started along c. All the others leave it out.", "Plain r²SCAN's moments in the antiferromagnetic metals that we tested were about right where the measured ones are large, but 1 to 2 μB too high where those are about 2 μB or less. Plain r²SCAN also gives moments, small or large, to many metals that have no magnetic order."], "caution": "Some of these results are doubtful; see the notes after them.", "structure": {"cell": {"a": 3.88, "c": 6.923}, "sites": [["Co", "1a", 0, 0, 0], ["Pt", "1c", 0.5, 0.5, 0], ["Pt", "4i", 0, 0.5, 0.2885], ["P", "1d", 0.5, 0.5, 0.5]], "relaxed_in": "r²SCAN", "starting_structure": "a calculated one from the Alexandria database"}, "values": {"magnetic_order": "antiferromagnetic", "kind_of_order_is_decided_in_this_method": true, "net_moment_μB_per_formula_unit": 0.0, "site_moments_μB": {"Co": [2.43, -2.43], "Pt2": [0.05, -0.05, 0.0]}, "with_spin_orbit": {"sizes_of_spin_moments_μB": {"Co": 2.41}}, "without_it_on_the_same_k_points": {"sizes_of_spin_moments_μB": {"Co": 2.43}}, "list_of_orders": [{"order": "the ground state's order (spins opposed in half of the Co–Co pairs at 3.89 Å and half at 6.89 Å)", "energy_meV_per_magnetic_atom": -24}, {"order": "spins opposed in half of the Co–Co pairs at 3.89 Å and all at 6.89 Å", "energy_meV_per_magnetic_atom": -20}, {"order": "spins opposed in half of the Co–Co pairs at 3.89 Å and none at 6.89 Å", "energy_meV_per_magnetic_atom": -16.8}, {"order": "spins opposed in all of the Co–Co pairs at 3.89 Å and all at 6.89 Å", "energy_meV_per_magnetic_atom": -7.2}, {"order": "parallel spins", "energy_meV_per_magnetic_atom": 0}]}, "ground_state": {"method": "r²SCAN", "program": "dft", "energy_above_hull_meV_per_atom": 0}, "notes_on_the_results": {"notes": ["By their coarse meshes of k-points, the list's energies can be several meV off.", "Spins are opposed in half of the Co–Co pairs at 3.88 Å and in all at 5.49 Å.", "This is the lowest state found from eight collinear starts. The list's distances and energies, per Co, are from rougher runs with fewer k-points, on the structure relaxed from parallel spins. With the two compared states relaxed and with the full k-points, this state lies 19.5 meV per Co below parallel spins. The list leaves out further states, from −4.9 up."]}}